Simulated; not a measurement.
{"formula": "PS3F", "space_group": "Pc", "property": "dielectric response", "method": {"name": "r²SCAN perturbation theory for the field, and r²SCAN+rVV10 finite displacements for the vibrations, at 0 K", "program": "dft", "known_error": "In our tests against measurements, in r²SCAN, electronic permittivities of main-group and closed-shell compounds were typically 4% too high (65 crystals), and static ones under 20 were 4% off (85, mostly measured at room temperature)."}, "notes": ["The indices and the reflectance, at normal incidence, hold well below the gap and above the vibrations, and the polarisability is by Clausius and Mossotti's relation. A single permittivity is a mean over directions, and the single index and the reflectance follow from the mean electronic permittivity. The principal indices are listed lowest first, and the birefringence is their spread.", "Tensors have x along a and y in the plane of a and b, and a Born tensor is that of the atom at its site's listed position, with a row for each direction of the field. An element's sites are numbered in the structure's order.", "The listed frequencies are harmonic, at Γ and transverse, with each degenerate set given once. Stability away from Γ wasn't calculated.", "The static permittivity is for a cell that keeps its shape, so it leaves out any part from a piezoelectric strain.", "The remaining notes are on the crystal's structure and ground state.", "The gap in r²SCAN+rVV10 is typically 20 to 30% too narrow, by our tests."], "caution": "The crystal's structure or ground state is in some doubt; see the notes after the results.", "structure": {"cell": {"a": 6.504, "b": 6.433, "c": 6.952, "beta": 129.59}, "sites": [["P", "2a", 0, 0.1981, 0], ["S", "2a", -0.0834, 0.1189, 0.5126], ["S", "2a", 0.2225, 0.2119, 0.872], ["S", "2a", 0.6892, 0.3665, 0.829], ["F", "2a", 0.2371, 0.2566, 0.2774]], "relaxed_in": "r²SCAN+rVV10", "starting_structure": "a calculated one from the Alexandria database"}, "values": {"static_permittivity": 4.72, "electronic_permittivity": 3.93, "ionic_permittivity": 0.8, "refractive_index": 1.98, "principal_refractive_indices": [1.884, 1.99, 2.066], "birefringence": 0.182, "reflectance_below_the_gap": 0.108, "electronic_polarisability_Å3_per_formula_unit": 13.2, "static_permittivity_tensor": [[5.16, 0, -0.69], [0, 4.66, 0], [-0.69, 0, 4.35]], "electronic_permittivity_tensor": [[4.08, 0, -0.31], [0, 3.96, 0], [-0.31, 0, 3.74]], "born_charges_e": [{"site": "P", "mean": 2.63, "tensor": [[3.24, -0.14, 0.15], [-0.96, 2.47, -0.53], [-0.92, -1.09, 2.19]]}, {"site": "S1", "mean": -0.1, "tensor": [[-0.39, 0.37, 0.03], [0.02, -0.11, -0.14], [0.28, -0.45, 0.22]]}, {"site": "S2", "mean": -0.47, "tensor": [[-0.7, 0.06, 0.21], [0.24, -0.37, -0.2], [0.73, 0.27, -0.33]]}, {"site": "S3", "mean": -1.03, "tensor": [[-1.38, 0.47, -0.33], [0.71, -1.25, 0.44], [-0.1, 0.49, -0.46]]}, {"site": "F", "mean": -1.04, "tensor": [[-0.77, -0.04, -0.06], [0.02, -0.74, -0.35], [0.01, -0.12, -1.62]]}], "infrared_active_frequencies_cm-1": [32, 53, 58, 71, 93, 117, 146, 165, 179, 185, 217, 234, 261, 279, 288, 301, 308, 404, 410, 463, 487, 501, 532, 693, 704, 858, 860], "permittivity_that_each_adds": [0.03, 0.0, 0.06, 0.02, 0.02, 0.0, 0.01, 0.01, 0.0, 0.0, 0.0, 0.0, 0.09, 0.0, 0.02, 0.0, 0.07, 0.01, 0.01, 0.21, 0.0, 0.02, 0.01, 0.08, 0.05, 0.06, 0.0], "other_optical_frequencies_cm-1": [], "highest_polar_longitudinal_frequency_cm-1": 879}, "ground_state": {"method": "r²SCAN+rVV10", "program": "dft", "energy_above_hull_meV_per_atom": 79, "magnetic_order": "none"}, "notes_on_the_results": {"notes": ["Of the 0.80 that the ions add to the mean permittivity, 0.21 comes from the vibration at 463 cm⁻¹ (kinetic energy 57% P and 41% S), 0.09 from that at 261 cm⁻¹ (47% S and 47% F) and 0.08 from that at 693 cm⁻¹ (48% P, 39% S and 13% F). The polar vibrations' mean frequency, weighted by what each adds and taken over inverse squares, is 167 cm⁻¹. That leaves out those under 58 cm⁻¹, which together add only 0.04.", "The lowest optical vibration's kinetic energy is 58% S, 26% F and 16% P, and the highest one's 48% F and 48% P.", "The remaining notes are on the crystal's structure and ground state.", "The crystal's relaxation moved far from the starting structure."]}, "run_times": {"this_property": ["r²SCAN+rVV10 finite-difference Γ-point phonons with their ground state (10 atoms, 72 k-points): 2.2 min on 16 vCPUs (Intel Xeon).", "r²SCAN DFPT permittivity and Born charges with their ground state (10 atoms, 72 k-points, further k-points of its own for the field's response): 12 s on 16 vCPUs (Intel Xeon).", "Together these used 39 vCPU-minutes."]}}